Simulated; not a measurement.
{"formula": "Ce2Os2Si2C", "space_group": "C2/m", "property": "relaxed structure and formation energy", "method": {"name": "r²SCAN", "program": "dft", "known_error": "On alloys and other crystals with few anions or none in our tests, it missed measured formation enthalpies by 0.05 eV per atom and volumes by 1.5% on average. Its competing phases and elements may have used any of our builds. Put on one zero, their energies agreed within 0.13 meV per atom in nine of ten, but about one magnetic run in fifty ended in another state."}, "notes": ["A learned potential took the relaxation's first steps, and DFT finished it. No distortion of lower symmetry was looked for, except any that an order of spins or orbitals brings, so the crystal may be unstable against one.", "The values with spin–orbit coupling rest on a further run, with no atom moved and the spins started along c. All the others leave it out.", "The hull is built from a list of measured and predicted phases of these elements, in the same method. Most of those were relaxed by a learned potential and then loosely by DFT, which in a few left the potential's cell as it was.", "In our tests the cohesive energies of 22 transition metals missed by 0.4 eV per atom on average, and a compound carries its elements' errors in proportion.", "The states at the Fermi level are averaged over about 0.1 eV.", "Our list of phases has no other structure of this formula, so none was compared.", "r²SCAN leaves the 4f electron of trivalent Ce at the Fermi level, which can make an insulator a metal. A partly filled 4f shell has several states in r²SCAN, and a calculation can end in one that is up to 0.1 eV per atom above the lowest.", "r²SCAN can give a metal moments that are too large, or that the real one lacks, and can choose the wrong order.", "The moment on Ce is the spin alone, without the orbital moment, which opposes the spin and is usually larger."], "caution": "Some of these results are doubtful; see the notes after them.", "values": {"formation_energy_eV_per_atom": -0.737, "energy_above_hull_meV_per_atom": 0, "cohesive_energy_eV_per_atom": 6.61, "band_gap_eV": 0.0, "states_at_fermi_level_per_eV_per_atom": 0.41, "unenhanced_sommerfeld_coefficient_mJ_per_K2_per_mol_of_atoms": 0.97, "density_g_per_cm3": 9.57, "volume_Å3_per_atom": 18.07, "magnetic_order": "ferromagnetic", "kind_of_order_is_decided_in_this_method": false, "net_moment_μB_per_formula_unit": 2.07, "formation_energy_with_spin_orbit_eV_per_atom": -0.733, "band_gap_with_spin_orbit_eV": 0.0, "states_at_fermi_level_with_spin_orbit_per_eV_per_atom": 0.45, "dimensions_of_bonding": 3, "is_polar": false, "nearest_neighbours_Å": {"Os–C": 1.9, "Os–Si": 2.4, "Ce–C": 2.73}, "neighbours": {"Ce": "2 C at 2.73 Å (99° apart), 5 Si (1 at 3.12, 2 at 3.18 and 2 at 3.22 Å), 6 Os at 3.23 to 3.42 Å and 4 Ce (1 at 3.55, 2 at 3.78 and 1 at 3.92 Å) [1 more Si at 3.69 Å]", "Os": "1 C at 1.90 Å, 3 Si (2 at 2.40 and 1 at 2.43 Å), 2 Os at 3.01 Å and 6 Ce at 3.23 to 3.42 Å", "Si": "3 Os (2 at 2.40 and 1 at 2.43 Å), 1 Si at 2.88 Å and 5 Ce (1 at 3.12, 2 at 3.18 and 2 at 3.22 Å) [1 more Ce at 3.69 Å]", "C": "2 Os at 1.90 Å (180° apart) and 4 Ce at 2.73 Å [COs₂Ce₄ octahedron, angles 81 to 99°]"}, "lowest_mixture_of_other_formulas": [{"formula": "CeOs2Si2", "space_group": "I4/mmm", "share_of_atoms": 0.476, "formation_energy_eV_per_atom": -0.775, "structure_is_from": "the Materials Project"}, {"formula": "CeOsSi", "space_group": "Pnma", "share_of_atoms": 0.286, "formation_energy_eV_per_atom": -0.723, "structure_is_from": "Alexandria"}, {"formula": "Ce2C3", "space_group": "I-43d", "share_of_atoms": 0.238, "formation_energy_eV_per_atom": -0.37, "structure_is_from": "the Materials Project"}], "energy_above_that_mixture_meV_per_atom": -73}, "structure": {"cell": {"a": 11.114, "b": 4.149, "c": 7.117, "beta": 129.59}, "sites": [["Ce", "4i", 0.4342, 0, 0.1708], ["Os", "4i", 0.2027, 0, 0.3106], ["Si", "4i", 0.1622, 0, 0.6077], ["C", "2a", 0, 0, 0]], "relaxed_in": "r²SCAN", "before_relaxation": {"source": "a calculated one, made by putting other elements into a structure from the Materials Project or the Crystallography Open Database and relaxing it with the learned potential PET-OMat", "space_group": "C2/m", "cell": {"a": 10.977, "b": 4.11, "c": 7.061, "beta": 128.91}, "sites": [["Ce", "4i", 0.4337, 0, 0.1687], ["Os", "4i", 0.2032, 0, 0.3109], ["Si", "4i", 0.1546, 0, 0.6066], ["C", "2a", 0, 0, 0]]}}, "notes_on_the_results": {"notes": ["The formation energy is relative to fcc Ce, hcp Os, diamond Si and graphite.", "The CeOsSi in the mixture lies 19 meV per atom below a measured form, which is in space group P4/nmm (COD 1536483).", "The relaxed crystal is itself among the listed phases, one from Alexandria.", "The magnetic order is undecided, since the lowest states are too close to rank with confidence."]}, "run_times": {"relaxation_and_ground_state": ["r²SCAN single point, 2 runs (7 atoms): 17 s (72 k-points, spin-polarised) and 17 s (360 k-points, light settings) on 4 vCPUs (Intel Xeon).", "r²SCAN single point, 18 runs (spin-polarised): from 12 s (14 atoms, 180 k-points, light settings) to 70 s (14 atoms, 384 k-points) on 16 vCPUs, summing to 9.8 min.", "r²SCAN relaxation, 2 runs (spin-polarised): 37 s (7 atoms, 360 k-points, 6 steps) and 81 s (14 atoms, 384 k-points, 5 steps) on 16 vCPUs (Intel Xeon).", "r²SCAN single point with band energies (7 atoms, 768 k-points, bands at 477 k-points, spin-polarised): 43 s on 16 vCPUs (Intel Xeon).", "r²SCAN single point with density of states (7 atoms, 144 k-points, 1,152-point k-mesh for the density of states, spin-polarised): 17 s on 16 vCPUs (Intel Xeon).", "r²SCAN+SOC single point with density of states (7 atoms, 144 k-points, 1,152-point k-mesh for the density of states): 44 s on 16 vCPUs (Intel Xeon).", "Together these used 3.6 vCPU-hours."]}}